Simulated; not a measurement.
{"formula": "Mg3PtH6", "space_group": "Cmc2_1", "property": "band gap", "method": {"name": "HSE06, without phonons or spin–orbit coupling, but for the values that name the coupling", "program": "dft", "known_error": "In our tests on nine compounds of Pd, Pt or Ir without moments, none an oxide, fluoride or chloride, HSE06 missed the measured gap by 0.3 eV on average, either way."}, "notes": ["HSE06's band edges were sought on its k-mesh, at points where the ground state's bands lie at or near their edges, and where its own levels pointed to a narrower gap. So a place that symmetry doesn't fix is usually taken from those bands, and is only rough.", "The change that spin–orbit coupling makes to the gap is from HSE06 made self-consistent with it.", "Coordinates of k are in the reciprocal axes of the conventional cell."], "values": {"band_gap_eV": 1.83, "gap_type": "indirect", "valence_top_at": "zone-boundary point k = (0, 1, 0)", "conduction_bottom_at": "zone-boundary point k = (0.5, 0.5, 0)", "least_direct_gap_eV": 2.23, "least_direct_gap_at": "near k = (0.21, 0.68, 0)", "band_gap_with_spin_orbit_eV": 1.83, "least_direct_gap_with_spin_orbit_eV": 2.19}, "structure": {"cell": {"a": 8.158, "b": 10.379, "c": 4.54}, "sites": [["Mg", "4a", 0, 0.1016, 0], ["Mg", "8b", 0.1938, 0.3915, 0.0587], ["Pt", "4a", 0, 0.3136, 0.5582], ["H", "4a", 0, 0.2613, 0.218], ["H", "4a", 0, 0.4476, 0.7517], ["H", "8b", 0.1513, 0.2309, 0.7549], ["H", "8b", 0.1538, 0.0143, 0.2791]], "relaxed_in": "r²SCAN", "starting_structure": "a guess, made by putting other elements into a known structure and scaling its cell"}, "ground_state": {"method": "r²SCAN", "program": "dft", "energy_above_hull_meV_per_atom": 119, "band_gap_eV": 1.54, "band_gap_with_spin_orbit_eV": 1.55, "magnetic_order": "none"}, "run_times": {"this_property": ["HSE06 single point with band energies, 2 runs (20 atoms): 6 s (16 k-points, bands at 1 k-point) and 32 s (54 k-points, bands at 5 k-points) on 16 vCPUs.", "HSE06+SOC single point with band energies (20 atoms, 16 k-points, bands at 1 k-point): 57 s on 16 vCPUs (Intel Xeon).", "Together these used 25 vCPU-minutes."]}}